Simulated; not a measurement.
{"step": "SiCl2F2* → SiClF2* + Cl*", "face": "HfSi(210)", "about": "Part of a network of reactions for the thermal atomic layer deposition of HfSi on itself. The slab was cut from the crystal at rev-vdW-DF2's lattice (a = 6.878, b = 3.778, c = 5.234 Å), and is 6.0 Å thick, with its lowest 42% of atoms held and Si outermost. In rev-vdW-DF2 it had the lowest surface energy of 39 endings of 9 low-index faces that aren't polar, each in its smallest cell, at chemical potentials midway between those of the film's equilibria with its two neighbouring solids. In rev-vdW-DF2's tests of this slab with Cl, CO and an adatom, a finer k-mesh than the energies' moved an energy of adsorption by up to 0.004 eV (0.2%), a wider cell (where the site was the same) by 0.009 eV (0.5%), and more held layers by 0.07 eV (4.1%), where the percentages are of those energies' mean size.", "method": "Plane-wave PAW DFT in our DFT code. rev-vdW-DF2 made the structures and vibrations, from starts that learned potentials proposed, and r²SCAN+rVV10, optB88-vdW and RPBE are single points on those structures. optB88-vdW is close kin to rev-vdW-DF2, so their agreement shows little, and RPBE has no dispersion, so it binds large fragments too weakly. A star marks what is adsorbed. Each fragment is alone in its cell on a clean face, where a film that grows is crowded and rough. Energies are electronic, with no zero-point energy unless they say so. The slab is Hf24Si24, with its lowest 20 atoms held, in a cell of 1.07 nm² by 25 Å, with a dipole correction. Its k-mesh is 2×2 shifted for structures and 3×3 for energies, which are extrapolated from a Gaussian smearing of 0.2 eV. Each energy had a search for lower electronic states. rev-vdW-DF2's also tested for a magnet, and the other methods have spin only where it found one. Wavenumbers are with the slab held still, so by the reduced mass the stretch of a bond to one of its atoms is too low, by up to about half where that atom is much the lighter. Reactants and products are each at their lowest found, and apart, from runs that aren't among those timed here. For a metal complex that any cycle doses, a whole silane, H2, O2, O3 and N2O, that is only among the forms in which it lands from the gas. Free molecules and solids were relaxed in rev-vdW-DF2 too, in cells and meshes of their own, and each method has one cutoff for them and the slab. Atoms count as bonded within 1.22 times the sum of their covalent radii plus 0.1 Å, and hollows of different stacking aren't told apart.", "search": "The learned potential PET-MAD began 18 scans and 40 guesses with the bonds half made, and refined the lowest, which it also tried at 24 other places. Another learned potential climbed from 32 copies of the lowest tops. DFT tried 2 of the lowest paths, and a lower one may exist. Moves between sites and conformers are taken to be faster than the step. One calculator jumped between all these structures, which is the likely cause of any warning on its trajectory's energy.", "known_errors": ["Against 15 barriers of small molecules on Ru, Rh, Ir and NiAl, derived from measurements (three are those of functionals that match molecular beams, one of them RPBE), the mean absolute error was 0.41 eV (46% of the mean size) in rev-vdW-DF2, 0.50 (55%) in r²SCAN+rVV10, 0.35 (39%) in optB88-vdW and 0.16 (18%) in RPBE. On average rev-vdW-DF2 put the 7 from the gas 0.56 eV (77%) too low, the 5 splittings on the surface 0.29 eV (31%) too low and the 3 recombinations 0.28 eV (22%) too high. In rev-vdW-DF2, 29 differences between them of over 0.2 eV (0.87 on average) were 58% off, and 86% had the right sign. So rev-vdW-DF2 missed our pass mark (0.2 eV and 25%, with differences under 50% off and 85% right in sign). RPBE met it. Trends between faces are barely tested. No measured case had a halogen, a precursor or a large ligand, or was on Mo or a silicide.", "A random 162 steps were searched again on PET-MAD alone, about three times as hard and from another seed. In rev-vdW-DF2 its top was over 0.1 eV lower (about 14% of a typical barrier) in 24, and that much higher in 11. Only 10 of the lower ones were converged saddles that lead to the products, and those were at most 0.5 eV lower.", "As a test of the program alone, VASP made r²SCAN+rVV10 single points on the same structures for 1099 steps of smaller fragments without spin. Its barriers differed from our DFT code's by a mean 0.004 eV (0.6% of their mean size), and by at most 0.03."], "outcome": "The top is a saddle that was converged on DFT's forces, with a negative curvature along its mode. DFT relaxations from its two sides gave the structures before and after it. Those could stop at 0.05 eV/Å, so either may be a shelf and no true minimum. It's the highest point of a path of several stages, not all of which DFT followed. The reactants are still whole on both sides of this saddle, so it only changes how they're bound. A further search went on from there towards the products, and its top lies 1.38 eV lower in rev-vdW-DF2, though that is no converged saddle.", "top_above_the_reactants_eV": {"r²SCAN+rVV10": 0.33, "RPBE": 0.44}, "top_above_the_free_molecule_eV": {"r²SCAN+rVV10": -0.28, "optB88-vdW": -0.28, "RPBE": 0.6, "signs": "differ, but only by RPBE's"}, "reaction_energy_eV": {"rev-vdW-DF2": -1.79, "r²SCAN+rVV10": -1.69, "optB88-vdW": -1.81, "RPBE": -1.48, "range": "0.33 eV, 19% of their mean size (0.12 eV without RPBE)", "signs": "agree"}, "rates": {"about": "By transition-state theory, at kT/h over the highest in free energy of the top and the two sides, with no tunnelling, diffusion or count of equivalent paths. Where two fragments meet, a constant is per site, and is to be multiplied by both coverages. The adsorbate's atoms vibrate harmonically on a rigid slab, with imaginary modes and those under 50 cm⁻¹ raised to that, which understates the entropy of what is loosely bound.", "°C": [200, 300, 400], "forward": {"rev-vdW-DF2_zero_point_change_to_the_top_eV": -0.03, "rev-vdW-DF2_prefactor_over_the_top_at_300_°C_per_s": "1.1e+12", "log10_rate_constant_per_s": {"rev-vdW-DF2": [8.6, 9.2, 9.6], "r²SCAN+rVV10": [8.8, 9.4, 9.8], "optB88-vdW": [8.6, 9.2, 9.7], "RPBE": [7.6, 8.4, 8.9], "range": [1.2, 1.0, 0.9], "range_without_RPBE": [0.2, 0.2, 0.2]}}, "backward": {"rev-vdW-DF2_zero_point_change_to_the_top_eV": 0.02, "rev-vdW-DF2_prefactor_over_the_top_at_300_°C_per_s": "3.1e+12", "log10_rate_constant_per_s": {"rev-vdW-DF2": [-10.5, -6.5, -3.7], "r²SCAN+rVV10": [-9.2, -5.5, -2.8], "optB88-vdW": [-10.7, -6.7, -3.8], "RPBE": [-8.1, -4.5, -2.0], "range": [2.6, 2.2, 1.8], "range_without_RPBE": [1.5, 1.2, 1.0]}}, "from_the_gas": {"about": "Of an ideal gas that is trapped at every collision, and then either leaves or takes this step, on 15 sites a nm².", "collisions_per_site_and_s_at_10_Pa": [6900.0, 6300.0, 5800.0], "log10_chance_per_collision": {"rev-vdW-DF2": [-2.5, -2.7, -2.8], "r²SCAN+rVV10": [-1.7, -2.0, -2.2], "optB88-vdW": [-1.6, -1.9, -2.2], "RPBE": [-11.0, -9.7, -8.8], "range": [9.4, 7.8, 6.6], "range_without_RPBE": [0.9, 0.8, 0.6]}}}, "in_rev-vdW-DF2": {"apart": {"SiCl2F2*": "Cl to 1 Hf", "Cl*": "Cl to 1 Hf", "SiClF2*": "Si to 2 Hf; F to 1 Hf; Cl to 1 Hf"}, "along_the_path": {"before": {"eV_against_the_top_on_the_structures_mesh": -0.24, "parting_Si2–Cl5_Å": 2.02, "bonded": "F to 1 Hf"}, "top": {"eV_against_the_top_on_the_structures_mesh": 0.0, "parting_Si2–Cl5_Å": 2.05, "bonded": "F to 1 Hf (×2); Si to 1 Hf"}, "after": {"eV_against_the_top_on_the_structures_mesh": -0.38, "parting_Si2–Cl5_Å": 2.09, "bonded": "F to 1 Hf (×2); Si to 2 Hf and 1 Si"}}, "at_the_top": {"bonds_to_the_slab_Å": {"F1–Hf(s)": [2.31], "Si2–Hf(s)": [3.36], "F3–Hf(s)": [2.61]}, "own_bonds_Å": {"F1–Si2": 1.67, "Si2–F3": 1.63, "Si2–Cl4": 2.03, "Si2–Cl5": 2.05}, "bader_charge_e": -0.31, "bader_charges_e": {"F1": -0.9, "Si2": 2.96, "F3": -0.91, "Cl4": -0.73, "Cl5": -0.72}, "work_function_eV": {"clean": 4.4, "with_it": 4.46}, "d_band_centre_of_the_bonded_atoms_when_clean_eV": 1.42, "largest_move_of_a_slab_atom_Å": 0.06, "wavenumbers_cm-1": "111i 14 47 48 73 135 158 201 216 261 327 439 561 648 810", "structure_Å": "F1 0.00 0.00 1.93; Si2 0.58 1.47 2.46; F3 0.74 2.94 1.77; Cl4 2.24 1.07 3.55; Cl5 -0.98 1.89 3.72; Hf(s) 0.02 -0.25 -0.37; Hf(s) 0.66 3.00 -0.84"}}, "notes": ["SiCl2F2* is taken as it lands from the gas, with no full bond from its Si to the slab. A form with one may be much lower, and may be the one in which it lands on another face.", "In RPBE the reactant lies above the free molecule at this structure, so that method's rates here mean little."], "run_times": ["a search for a fragment's poses with the learned potential PET-MAD (53 atoms): 365 s on 16 vCPUs (Intel Xeon).", "a search for a step's saddles with the learned potential PET-MAD, 2 runs (53 atoms): 498 to 1,286 s each on 16 vCPUs (AMD EPYC, Intel Xeon).", "rev-vdW-DF2 search for a saddle and its ends in our DFT code, with the learned potential PET-MAD choosing the steps, 3 runs (53 atoms): 310 to 1,027 s each on 16 vCPUs (AMD EPYC, Intel Xeon).", "rev-vdW-DF2 relaxation of a slab in our DFT code (48 atoms): 69 s on 16 vCPUs (Intel Xeon).", "rev-vdW-DF2 single point on a slab in our DFT code, with a search for lower electronic states, 3 runs (48 to 53 atoms): 46 to 271 s each on 16 vCPUs (AMD EPYC, Intel Xeon).", "r²SCAN+rVV10 single point on a slab in our DFT code, with a search for lower electronic states, 2 runs (48 to 53 atoms): 94 to 222 s each on 16 vCPUs (AMD EPYC, Intel Xeon).", "optB88-vdW single point on a slab in our DFT code, with a search for lower electronic states, 2 runs (48 to 53 atoms): 55 to 154 s each on 16 vCPUs (Intel Xeon).", "RPBE single point on a slab in our DFT code, with a search for lower electronic states, 2 runs (48 to 53 atoms): 33 to 90 s each on 16 vCPUs (AMD EPYC, Intel Xeon).", "searches for saddles and their ends with a learned potential, and not DFT (53 atoms): 25 s on one shared H100.", "rev-vdW-DF2 force constants of an adsorbate by finite differences in our DFT code (53 atoms): 534 s on 16 vCPUs (Intel Xeon)."]}